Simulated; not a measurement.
{"formula": "NiP2Se6", "space_group": "C2", "property": "dielectric response", "method": {"name": "r²SCAN perturbation theory for the field, and r²SCAN+rVV10 finite displacements for the vibrations, at 0 K", "program": "dft", "known_error": "In our tests against measurements, in r²SCAN, electronic permittivities over 5, in transition metals' compounds, were typically 16% too high (12 crystals), and static ones under 20 in those compounds were 13% off (10, mostly measured at room temperature)."}, "notes": ["The indices and the reflectance, at normal incidence, hold well below the gap and above the vibrations, and the polarisability is by Clausius and Mossotti's relation. A single permittivity is a mean over directions, and the single index and the reflectance follow from the mean electronic permittivity. The principal indices are listed lowest first, and the birefringence is their spread.", "Tensors have x along a and y in the plane of a and b, and a Born tensor is that of the atom at its site's listed position, with a row for each direction of the field. An element's sites are numbered in the structure's order.", "The listed frequencies are harmonic, at Γ and transverse, with each degenerate set given once. Stability away from Γ wasn't calculated.", "The static permittivity is for a cell that keeps its shape, so it leaves out any part from a piezoelectric strain."], "caution": "Some of these results are doubtful; see the notes after them.", "structure": {"cell": {"a": 6.084, "b": 10.543, "c": 6.838, "beta": 106.07}, "sites": [["Ni", "2a", 0, 0, 0], ["P", "4c", 0.0515, 0.667, 0.1648], ["Se", "4c", 0.2271, 0.8501, 0.245], ["Se", "4c", 0.224, 0.1511, 0.2422], ["Se", "4c", 0.2265, -0.001, 0.7591]], "relaxed_in": "r²SCAN+rVV10", "starting_structure": "a calculated one from the Alexandria database"}, "values": {"static_permittivity": 17.8, "electronic_permittivity": 16.4, "ionic_permittivity": 1.34, "refractive_index": 4.05, "principal_refractive_indices": [3.169, 4.357, 4.5], "birefringence": 1.331, "reflectance_below_the_gap": 0.365, "electronic_polarisability_Å3_per_formula_unit": 42.1, "static_permittivity_tensor": [[20.8, 0, -0.2], [0, 22.1, 0], [-0.2, 0, 10.4]], "electronic_permittivity_tensor": [[19.0, 0, -0.3], [0, 20.3, 0], [-0.3, 0, 10.1]], "born_charges_e": [{"site": "Ni", "mean": -0.38, "tensor": [[-0.67, 0, 0.1], [0, -0.61, 0], [-0.15, 0, 0.12]]}, {"site": "P", "mean": 1.19, "tensor": [[1.82, -1.83, -0.1], [1.76, 1.73, -0.08], [-0.12, 0.3, 0.02]]}, {"site": "Se1", "mean": -0.44, "tensor": [[-0.43, 0.91, -0.79], [-0.06, -0.58, 0.47], [-0.21, 0.38, -0.31]]}, {"site": "Se2", "mean": -0.29, "tensor": [[-0.13, 0.31, 0.12], [-0.76, -0.75, -0.98], [-0.04, -0.38, 0]]}, {"site": "Se3", "mean": -0.27, "tensor": [[-0.93, -0.34, 0.72], [0.6, -0.1, -0.33], [0.44, 0.13, 0.23]]}], "infrared_active_frequencies_cm-1": [60, 64, 86, 91, 93, 99, 126, 129, 131, 146, 147, 162, 163, 165, 205, 245, 245, 254, 293, 428, 428, 438, 443, 514], "permittivity_that_each_adds": [0.06, 0.1, 0.09, 0.0, 0.0, 0.0, 0.02, 0.0, 0.02, 0.31, 0.29, 0.05, 0.06, 0.0, 0.0, 0.0, 0.0, 0.0, 0.0, 0.06, 0.09, 0.11, 0.07, 0.0], "other_optical_frequencies_cm-1": [], "highest_polar_longitudinal_frequency_cm-1": 514}, "ground_state": {"method": "r²SCAN+rVV10", "program": "dft", "energy_above_hull_meV_per_atom": 45, "magnetic_order": "none"}, "notes_on_the_results": {"notes": ["Light that passes straight through the layers has indices of 4.355 and 4.500, which differ by 0.145. The least direct gap is only 0.46 eV in r²SCAN+rVV10, whose gaps are usually too narrow, so the electronic permittivity and the figures that grow with it may be too large. In our tests r²SCAN's ε∞ was 7% above measurement in GaAs, but 29% in Cu₂O, whose band edge has d states.", "For a field straight across the layers the static permittivity is 10.4. Of the 1.34 that the ions add to the mean permittivity, 0.31 comes from the vibration at 146 cm⁻¹ (kinetic energy 84% Se and 10% Ni), 0.29 from that at 147 cm⁻¹ (85% Se) and 0.11 from that at 438 cm⁻¹ (80% P and 20% Se). The polar vibrations' mean frequency, weighted by what each adds and taken over inverse squares, is 133 cm⁻¹. That leaves out those under 64 cm⁻¹, which together add only 0.06.", "The lowest optical vibration's kinetic energy is 98% Se, and the highest one's 98% P.", "With so narrow a gap the electronic permittivity can be far off.", "The remaining notes are on the crystal's structure and ground state.", "In r²SCAN+rVV10, a gap as narrow as this crystal's is often half the real one, or less."]}, "run_times": {"this_property": ["r²SCAN+rVV10 finite-difference Γ-point phonons with their ground state (9 atoms, 180 k-points): 2.2 min on 16 vCPUs (AMD EPYC).", "r²SCAN DFPT permittivity and Born charges with their ground state (9 atoms, 180 k-points, further k-points of its own for the field's response): 57 s on 16 vCPUs (AMD EPYC).", "Together these used 51 vCPU-minutes."]}}